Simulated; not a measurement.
{"formula": "C11H7Cl2NS", "space_group": "P2_1", "property": "band gap under pressure", "method": {"name": "r²SCAN+rVV10, from cells of slightly less and more volume with the shape and atoms relaxed, at 0 K", "program": "dft", "known_error": "In our tests of r²SCAN on nine mostly stiff crystals without moments, the gap's dE/d ln V was on average 1.0 eV from the measured one and its dE/dP 7 meV per GPa, though a soft crystal's error per GPa can be many times that."}, "notes": ["Its molecules, chains or layers are only weakly bound to one another, so the modulus, and any slope per GPa, is rough.", "The remaining notes are on the crystal's structure and ground state.", "In a crystal of molecules, the gap in r²SCAN+rVV10 was typically 35 to 45% narrower than by G₀W₀ in our tests."], "structure": {"cell": {"a": 7.347, "b": 7.949, "c": 8.757, "beta": 94.29}, "sites": [["C", "2a", 0.0192, 0, 0.2876], ["C", "2a", 0.1214, 0.1171, 0.0562], ["C", "2a", 0.1417, 0.379, 0.4586], ["C", "2a", 0.1482, 0.5776, 0.7529], ["C", "2a", 0.1574, 0.0194, 0.1869], ["C", "2a", 0.1578, 0.468, 0.3231], ["C", "2a", 0.1689, 0.6678, 0.8881], ["C", "2a", 0.2853, 0.2792, 0.5203], ["C", "2a", 0.3207, 0.4603, 0.252], ["C", "2a", 0.4479, 0.2742, 0.4495], ["C", "2a", 0.4662, 0.366, 0.3163], ["H", "2a", 0.0455, 0.5438, 0.2743], ["H", "2a", 0.261, 0.5655, 0.6811], ["H", "2a", 0.2689, 0.2067, 0.623], ["H", "2a", 0.2989, 0.726, 0.9239], ["H", "2a", 0.3334, 0.5295, 0.1468], ["H", "2a", 0.4057, 0.8646, 0.7372], ["H", "2a", 0.4401, 0.6984, 0.5009], ["N", "2a", 0.0362, 0.6893, 0.9828], ["S", "2a", 0.0688, 0.8823, 0.4547], ["Cl", "2a", 0.2931, 0.1479, 0.9325], ["Cl", "2a", 0.3638, 0.9209, 0.2241]], "relaxed_in": "r²SCAN+rVV10", "starting_structure": "a measured one from the Crystallography Open Database"}, "values": {"gap_slope_with_pressure_meV_per_GPa": -137, "gap_slope_with_log_volume_eV": 1.61, "least_direct_gap_slope_with_log_volume_eV": 1.13, "hydrostatic_bulk_modulus_GPa": 11.7}, "ground_state": {"method": "r²SCAN+rVV10", "program": "dft", "energy_above_hull_meV_per_atom": 286, "band_gap_eV": 3.51, "magnetic_order": "none"}, "notes_on_the_results": {"notes": ["With 2% less and more volume (steps of 0.02 in ln V), and the shape and atoms relaxed, the pressure changes by +0.26 and −0.21 GPa, which is a bulk modulus of 11.7 GPa. Each 1% of volume changes a by 0.31%, b by 0.51% and c by 0.17%, and the angles too.", "The r²SCAN+rVV10 gap changes by −34 meV when squeezed and by +31 meV when stretched, so dE/d ln V is 1.61 eV and dE/dP is −137.1 meV per GPa.", "The least direct gap changes by −24 meV when squeezed and by +22 meV when stretched, so its dE/d ln V is 1.13 eV and its dE/dP is −96.7 meV per GPa.", "The remaining notes are on the crystal's structure and ground state.", "Its volume ends 7% smaller than in the measured structure from which it began. The calculation leaves out thermal and zero-point expansion."]}, "run_times": {"this_property": ["r²SCAN+rVV10 relaxation in a fixed cell, 9 runs (44 atoms, 80 k-points): from 22 s (2 steps) to 69 s (4 steps) on 16 vCPUs, summing to 6.7 min.", "r²SCAN+rVV10 single point with band energies, 3 runs (44 atoms): from 15 s (24 k-points, bands at 35 k-points) to 22 s (3×3×3 k-mesh, bands at 47 k-points) on 16 vCPUs (AMD EPYC), summing to 58 s.", "Together these used 2.0 vCPU-hours."]}}